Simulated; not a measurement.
{"series": "N adatoms on metals' fcc (110) faces", "what_changes": "the substrate's metal", "about": "These values are gathered from the members' own records, and the series may have further members that aren't given here. A pair of members is compared in the methods that have both. The methods disagree on it if two put it in opposite orders, each by more than any stated margin, and it's otherwise too close to tell if one is within that margin. Signs are counted likewise. A percentage is null where the mean size is within the margin. Agreement between methods doesn't show that they're right.", "quantities": [{"quantity": "barrier for hopping, in the easiest direction, in eV", "methods_and_checks": ["Plane-wave PAW in the DFT code. Sites and paths were searched on a learned potential that was corrected to each member's first method, and were converged in every semilocal one, while any hybrid's values are single points. A barrier for hopping is the highest saddle on the lowest route that was found from the adatom's lowest site to a copy of it, less that site's energy. On flat faces, mostly of metals, r²SCAN+rVV10's barriers have a median error of 26% against 87 measurements, which misses our mark of 20%."], "members": [{"member": "Al(110)", "r²SCAN+rVV10": 0.796, "PBEsol": 0.673, "RPBE": 0.634}, {"member": "Cu(110)", "r²SCAN+rVV10": 0.396, "PBEsol": 0.368, "RPBE": 0.314}, {"member": "Rh(110)", "note": "Its own record lists a doubt.", "PBEsol": 0.544, "r²SCAN+rVV10": 0.538, "RPBE": 0.7}, {"member": "Ag(110)", "r²SCAN+rVV10": 0.239, "PBEsol": 0.2, "RPBE": 0.166}, {"member": "Ir(110)", "note": "Its own record lists a doubt.", "PBEsol": 1.198, "r²SCAN+rVV10": 1.082, "RPBE": 0.962}], "agreement": {"margin": 0.02, "all methods": {"on_each_member's_sign": {"agree": 5, "disagree": 0}, "on_each_pair's_order": {"agree": 9, "disagree": 1}}, "PBEsol against r²SCAN+rVV10": {"on_each_member's_sign": {"agree": 5, "disagree": 0}, "on_each_pair's_order": {"agree": 10, "disagree": 0}, "mean_difference": -0.0136, "mean_absolute_difference_as_percent_of_the_mean_size": 10.2, "mean_absolute_difference_in_changes_between_members_as_percent_of_their_mean_size": 25.1}, "RPBE against r²SCAN+rVV10": {"on_each_member's_sign": {"agree": 5, "disagree": 0}, "on_each_pair's_order": {"agree": 9, "disagree": 1}, "mean_difference": -0.055, "mean_absolute_difference_as_percent_of_the_mean_size": 19.6, "mean_absolute_difference_in_changes_between_members_as_percent_of_their_mean_size": 33.3}}}, {"quantity": "adsorption energy, in eV", "methods_and_checks": ["Plane-wave PAW in the DFT code. Sites and paths were searched on a learned potential that was corrected to each member's first method, and were converged in every semilocal one, while any hybrid's values are single points. An adsorption energy is from the clean slab and the free atom, and is negative where the atom binds. Against 26 measured adsorption energies of metal atoms, nearly all on metals, r²SCAN+rVV10's median error is 26% (0.53 eV; always guessing the measured median gives 15%), and it binds too strongly in 21. That misses our mark of 10%."], "members": [{"member": "Al(110)", "r²SCAN+rVV10": -6.206, "PBEsol": -6.729, "RPBE": -5.862}, {"member": "Cu(110)", "r²SCAN+rVV10": -4.092, "PBEsol": -4.717, "RPBE": -3.712}, {"member": "Rh(110)", "note": "Its own record lists a doubt.", "PBEsol": -5.877, "r²SCAN+rVV10": -5.047, "RPBE": -5.045}, {"member": "Ag(110)", "r²SCAN+rVV10": -2.178, "PBEsol": -2.861, "RPBE": -1.936}, {"member": "Ir(110)", "note": "Its own record lists a doubt.", "PBEsol": -6.272, "r²SCAN+rVV10": -5.525, "RPBE": -5.432}], "agreement": {"margin": 0.02, "all methods": {"on_each_member's_sign": {"agree": 5, "disagree": 0}, "on_each_pair's_order": {"agree": 10, "disagree": 0}}, "PBEsol against r²SCAN+rVV10": {"on_each_member's_sign": {"agree": 5, "disagree": 0}, "on_each_pair's_order": {"agree": 10, "disagree": 0}, "mean_difference": -0.682, "mean_absolute_difference_as_percent_of_the_mean_size": 14.8, "mean_absolute_difference_in_changes_between_members_as_percent_of_their_mean_size": 7.8}, "RPBE against r²SCAN+rVV10": {"on_each_member's_sign": {"agree": 5, "disagree": 0}, "on_each_pair's_order": {"agree": 10, "disagree": 0}, "mean_difference": 0.212, "mean_absolute_difference_as_percent_of_the_mean_size": 4.6, "mean_absolute_difference_in_changes_between_members_as_percent_of_their_mean_size": 10.6}}}, {"quantity": "barrier for hopping, in any other direction, in eV", "methods_and_checks": ["Plane-wave PAW in the DFT code. Sites and paths were searched on a learned potential that was corrected to each member's first method, and were converged in every semilocal one, while any hybrid's values are single points. A barrier for hopping is the highest saddle on the lowest route that was found from the adatom's lowest site to a copy of it, less that site's energy. On flat faces, mostly of metals, r²SCAN+rVV10's barriers have a median error of 26% against 87 measurements, which misses our mark of 20%."], "members": [{"member": "Cu(110)", "r²SCAN+rVV10": 1.042, "PBEsol": 0.954, "RPBE": 0.68}, {"member": "Ag(110)", "r²SCAN+rVV10": 0.662, "PBEsol": 0.598, "RPBE": 0.362}, {"member": "Ir(110)", "note": "Its own record lists a doubt.", "PBEsol": 1.215, "r²SCAN+rVV10": 1.262, "RPBE": 1.334}], "agreement": {"margin": 0.02, "all methods": {"on_each_member's_sign": {"agree": 3, "disagree": 0}, "on_each_pair's_order": {"agree": 3, "disagree": 0}}, "PBEsol against r²SCAN+rVV10": {"on_each_member's_sign": {"agree": 3, "disagree": 0}, "on_each_pair's_order": {"agree": 3, "disagree": 0}, "mean_difference": -0.0663, "mean_absolute_difference_as_percent_of_the_mean_size": 6.7, "mean_absolute_difference_in_changes_between_members_as_percent_of_their_mean_size": 6.8}, "RPBE against r²SCAN+rVV10": {"on_each_member's_sign": {"agree": 3, "disagree": 0}, "on_each_pair's_order": {"agree": 3, "disagree": 0}, "mean_difference": -0.197, "mean_absolute_difference_as_percent_of_the_mean_size": 24.7, "mean_absolute_difference_in_changes_between_members_as_percent_of_their_mean_size": 72.3}}}]}